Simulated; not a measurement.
{"what": "The passage of one Sb atom through monolayer 1H-MoS₂ with a 21.8° tilt boundary of pentagons and heptagons, with S–S bonds.", "series": ["Metals through monolayer 1H-MoS₂ with a 21.8° tilt boundary of pentagons and heptagons, with S–S bonds (the metal changes)", "Sb through openings in monolayer 1H-MoS₂ (the opening changes)"], "method": "Plane-wave PAW DFT in our DFT code, with a smooth cutoff about 450 eV, Gaussian smearing of 0.01 eV, a dipole correction and a search for lower electronic states at each minimum and top. Structures, and every value that names no other method, are from r²SCAN+rVV10 on Γ alone, at its own lattice constant. The values of HSE06+rVV10, rev-vdW-DF2, RPBE are single points at those structures, and not their own minima or saddles. HSE06's rVV10 has our DFT code's own fitted damping. RPBE has no dispersion. Each value under energies includes the change that r²SCAN+rVV10 gave on a Γ-centred 3×3 k-mesh. The periodic cell is neutral, with one guest, and the sheet free-standing, with no substrate, metal film or field. Energies are static, with no zero-point or thermal terms, and with collinear spin and no spin–orbit coupling.", "search": "The learned potential PET-MAD-S 1.6 proposed the structures: it dropped the atom on up to ten spots of each face (or of one, where they're alike) and put it at 16 random places in the sheet, all within 2.6 Å of the defect's middle, and relaxed 4 ways through, of which 1 had its minima relaxed in DFT. The minima and tops given here were then relaxed in r²SCAN+rVV10, with every atom free and the cell fixed, the tops by a climbing elastic band. The atom was also dropped into the widest channel in r²SCAN+rVV10 itself. The path is the lowest over all those hops, which may be joined through copies by symmetry. Hops that looked far lower than the highest weren't climbed. No path was tried on which the atom stays behind in place of one of the sheet's, so a lower route may exist. The landings and the path were chosen on the coarser k-mesh. In choosing the deepest minimum, two more within 0.15 eV of the lowest were also compared on the finer one.", "lab_check": "The barriers are unchecked, as we found no measured one for a metal's passage through a known opening. Against related measurements, mostly on supported sheets or bulk crystals, r²SCAN+rVV10 missed two of our marks. Taking a top under the free atom's energy plus 0.3 eV as passable, it gave 4 of 5 reported outcomes (3 of them inferred with DFT's help), but not the only one that was blocked, Au at bilayer silica. For K on graphene it gave a binding 46% (0.46 eV) stronger, and a height just over 7% lower, than those on graphite, against marks of 25% and 7%. It met our marks on 6 bond lengths in graphene's holes (1.2% off on average; 4 are EXAFS fits of N-doped carbon powders) and on adatoms' sites and magnetism (5 of 6 right, but not Co's site).", "known_errors": "The search can miss a lower path or minimum. A second one, with other random starts and twice the effort, moved 5 of 58 random cases' barriers by over 0.1 eV: one down by 0.4 eV (53%), and four up by 8 to 14%. Another learned potential led DFT to a barrier over 0.1 eV lower in 2 of 27 (by 4 to 5%), and to such a deeper minimum in 1 of 28 (by 7% of its binding). Cells about twice as large moved 10 barriers by 0.05 eV on average (1.5% of their mean, but 45% of the smallest), and their binding energies by up to 7%, though the cases that depend most on the k-mesh weren't among them. In 4 cases VASP, on the same structures, differed by up to 0.02 eV in the barrier (at most 8%) and up to 0.13 eV in the binding energy (29% of that one).", "definitions": "A minimum counts if the guest has pulled none of the sheet's atoms from its place and lies within 3.4 Å of the defect's axis, or else only where no other was found. A landing is the lowest such one that an atom dropped from that side relaxed into, which can lie within the sheet, or at which the proposed paths stopped at over 2.1 Å from the middle on that side, if the way from there has the same top. A barrier is the path's top over that landing, so it leaves out the energy to get away again afterwards. The binding energy is the free atom's and the empty sheet's, less that of the deepest minimum that counts, which needn't lie on the path. A height is over the sheet's middle plane, as that lies about the atom. The solid metal is rhombohedral Sb.", "empty_sheet": {"cell": "Mo40S80", "unstrained_lattice_constant_A": 3.172, "faces_are_alike": true, "widest_straight_channel_radius_to_the_nuclei_A": 2.02, "cell_moment_muB": {"r²SCAN+rVV10": 0.0, "HSE06+rVV10": 0.0, "rev-vdW-DF2": 0.0, "RPBE": 0.0}, "highest_filled_and_lowest_empty_level_from_the_upper_vacuum_eV": {"r²SCAN+rVV10": [-5.43, -5.31], "HSE06+rVV10": [-5.77, -5.17]}, "about": "The cell holds two opposed boundaries, 10.5 Å apart, and its sides were relaxed before the guest came. The second has the other element's like bonds, and the levels can be its."}, "free_atom_moment_muB": {"r²SCAN+rVV10": 3.0, "HSE06+rVV10": 3.0, "rev-vdW-DF2": 3.0, "RPBE": 3.0}, "energies": {"barrier_from_above_eV": {"r²SCAN+rVV10": 1.43, "HSE06+rVV10": 1.0, "rev-vdW-DF2": 1.11, "RPBE": 1.49}, "binding_energy_eV": {"r²SCAN+rVV10": 0.85, "HSE06+rVV10": 1.08, "rev-vdW-DF2": 0.84, "RPBE": 0.16}, "top_over_the_free_atom_eV": {"r²SCAN+rVV10": 0.57, "HSE06+rVV10": -0.08, "rev-vdW-DF2": 0.27, "RPBE": 1.33}, "deepest_minimum_over_the_solid_metal_eV": {"r²SCAN+rVV10": 1.94}, "top_over_the_solid_metal_eV": {"r²SCAN+rVV10": 3.37}, "deepest_minimum_over_an_adatom_on_the_perfect_sheet_eV": {"r²SCAN+rVV10": -0.57, "HSE06+rVV10": -0.78, "rev-vdW-DF2": -0.34, "RPBE": -0.36}, "top_over_an_adatom_on_the_perfect_sheet_eV": {"r²SCAN+rVV10": 0.85, "HSE06+rVV10": 0.22, "rev-vdW-DF2": 0.76, "RPBE": 1.13}}, "agreement": {"barrier_from_above": "The 4 functionals span 0.49 eV (34% of r²SCAN+rVV10's value), and agree on the sign.", "binding_energy": "The 4 functionals span 0.92 eV (108% of r²SCAN+rVV10's value), and agree on the sign.", "top_over_the_free_atom": "The 4 functionals span 1.41 eV (247% of r²SCAN+rVV10's value), and differ in sign."}, "rates": {"about": "log₁₀ of the passages a second of an atom at the upper landing, by Arrhenius's law with an assumed, and not calculated, attempt frequency of 10¹³ per second. It leaves out getting away on the far side, and the atom's leaving by easier ways.", "at_100_C": {"r²SCAN+rVV10": -6.3, "HSE06+rVV10": -0.5, "rev-vdW-DF2": -2.0, "RPBE": -7.1, "spread_in_decades": 6.6}, "at_400_C": {"r²SCAN+rVV10": 2.3, "HSE06+rVV10": 5.5, "rev-vdW-DF2": 4.7, "RPBE": 1.8, "spread_in_decades": 3.7}}, "landing_from_above": {"height_A": 3.88, "nearest_neighbours_A": {"S": [2.44]}, "guest_hirshfeld_moment_muB": 1.65, "guest_bader_charge_e": 0.55, "largest_move_of_a_sheet_atom_A": 0.17, "cell_moment_muB": {"r²SCAN+rVV10": 1.0, "HSE06+rVV10": 1.0, "rev-vdW-DF2": 0.84, "RPBE": 0.98}, "highest_filled_and_lowest_empty_level_from_the_upper_vacuum_eV": {"r²SCAN+rVV10": [-5.27, -5.2], "HSE06+rVV10": [-5.55, -5.16]}}, "top_of_the_path": {"height_A": 0.71, "nearest_neighbours_A": {"S": [2.36, 2.36], "Mo": [2.7, 2.7, 2.92]}, "guest_hirshfeld_moment_muB": 0.06, "guest_bader_charge_e": 1.01, "sheet_bonds_opened": ["S–S from 2.07 to 3.39 Å"], "largest_move_of_a_sheet_atom_A": 0.79, "cell_moment_muB": {"r²SCAN+rVV10": 1.0, "HSE06+rVV10": 1.0, "rev-vdW-DF2": 1.0, "RPBE": 1.0}, "highest_filled_and_lowest_empty_level_from_the_upper_vacuum_eV": {"r²SCAN+rVV10": [-5.39, -5.36], "HSE06+rVV10": [-5.67, -5.26]}, "energy_of_bending_the_sheet_alone_eV": 3.23}, "path": {"about": "From above to below, in r²SCAN+rVV10, without the finer mesh. Energies count from the landing from above, and the images' include the smearing's entropy.", "steps": [{"minimum_eV": 0.0, "height_A": 3.88, "nearest_neighbours_A": {"S": [2.44]}}, {"hop": "climbed", "top_eV": "at one of its ends", "images_height_A": [3.88, 3.52, 3.92, 3.9, 3.44, 3.77], "images_eV": [0.0, 0.38, 0.21, 0.36, 0.19, 0.58], "images_cell_moment_muB": [1.0, 3.0, 1.0, 1.0, 3.0, 1.0], "its_dips_relaxed": [{"minimum_eV": 0.16, "height_A": 3.91, "nearest_neighbours_A": {"S": [2.5]}}, {"minimum_eV": 0.18, "height_A": 3.43, "nearest_neighbours_A": {"S": [2.38, 2.43]}}]}, {"minimum_eV": 0.58, "height_A": 3.77, "nearest_neighbours_A": {"S": [2.47, 2.47]}}, {"hop": "not climbed, as it looked far lower than the highest"}, {"minimum_eV": 0.18, "height_A": 3.26, "nearest_neighbours_A": {"S": [2.4, 2.4]}}, {"hop": "climbed", "top_eV": 0.32, "images_height_A": [3.26, 2.83, 2.52, 2.21, 2.21], "images_eV": [0.18, 0.32, 0.18, 0.08, 0.08], "images_cell_moment_muB": [1.0, 1.0, 3.0, 3.0, 3.0]}, {"minimum_eV": 0.08, "height_A": 2.21, "nearest_neighbours_A": {"S": [2.38, 2.38]}}, {"hop": "climbed", "top_eV": 1.42, "images_height_A": [2.21, 1.51, 0.71, 0.37, -0.0], "images_eV": [0.08, 0.81, 1.42, 1.21, 1.18], "images_cell_moment_muB": [3.0, 3.0, 1.0, 1.0, 1.0]}, {"minimum_eV": 1.18, "height_A": -0.0, "nearest_neighbours_A": {"S": [2.47, 2.47, 2.47, 2.47], "Mo": [2.7, 2.7, 2.9, 2.9, 3.12]}}, {"hop": "a copy of another by symmetry", "top_eV": 1.42, "images_height_A": [0.0, -0.37, -0.71, -1.51, -2.21], "images_eV": [1.18, 1.21, 1.42, 0.81, 0.08], "images_cell_moment_muB": [1.0, 1.0, 1.0, 3.0, 3.0]}, {"minimum_eV": 0.08, "height_A": -2.21, "nearest_neighbours_A": {"S": [2.38, 2.38]}}, {"hop": "climbed", "top_eV": 0.32, "images_height_A": [-2.21, -2.38, -2.83, -3.11, -3.26], "images_eV": [0.08, 0.13, 0.32, 0.22, 0.18], "images_cell_moment_muB": [3.0, 3.0, 1.0, 1.0, 1.0]}, {"minimum_eV": 0.18, "height_A": -3.26, "nearest_neighbours_A": {"S": [2.4, 2.4]}}, {"hop": "not climbed, as it looked far lower than the highest"}, {"minimum_eV": 0.58, "height_A": -3.77, "nearest_neighbours_A": {"S": [2.47, 2.47]}}, {"hop": "a copy of another by symmetry", "top_eV": "at one of its ends", "images_height_A": [-3.77, -3.44, -3.9, -3.92, -3.52, -3.88], "images_eV": [0.58, 0.19, 0.36, 0.21, 0.38, 0.0], "images_cell_moment_muB": [1.0, 3.0, 1.0, 1.0, 3.0, 1.0], "its_dips_relaxed": [{"minimum_eV": 0.16, "height_A": -3.91, "nearest_neighbours_A": {"S": [2.5]}}, {"minimum_eV": 0.18, "height_A": -3.43, "nearest_neighbours_A": {"S": [2.38, 2.43]}}]}, {"minimum_eV": 0.0, "height_A": -3.88, "nearest_neighbours_A": {"S": [2.44]}}], "crosses_this_far_from_the_axis_A": 1.2}, "structures": {"about": "Cartesian positions in Å, from r²SCAN+rVV10, of the guest and of 24 of the sheet's atoms about its way.", "cell": [[16.932, 0.0, 0.0], [0.0, 20.971, 0.0], [0.0, 0.0, 17.0]], "empty": ["Mo -0.55 2.23 0.00", "S -1.19 3.98 1.54", "S -1.19 3.98 -1.54", "S -1.87 1.04 1.67", "S -1.87 1.04 -1.67", "S 1.22 1.80 1.53", "S 1.22 1.80 -1.53", "Mo 2.41 3.28 0.00", "Mo -0.55 -2.23 0.00", "S 1.22 -1.80 1.53", "S 1.22 -1.80 -1.53", "S -1.87 -1.04 1.67", "S -1.87 -1.04 -1.67", "S -1.19 -3.98 1.54", "S -1.19 -3.98 -1.54", "S -4.79 0.00 1.56", "S -4.79 0.00 -1.56", "Mo 2.41 -3.28 0.00", "S -4.27 3.06 1.59", "Mo -3.67 1.41 0.00", "Mo 1.90 0.00 0.00", "S 3.68 0.00 1.56", "S 3.68 0.00 -1.56", "Mo -3.67 -1.41 0.00"], "landing_from_above": ["Sb 1.22 1.91 3.87", "Mo -0.65 2.36 -0.01", "S -1.23 4.06 1.57", "S -1.24 4.06 -1.58", "S -1.86 1.08 1.64", "S -1.86 1.08 -1.65", "S 1.19 1.75 1.44", "S 1.19 1.74 -1.46", "Mo 2.41 3.30 0.00", "Mo -0.52 -2.27 0.00", "S 1.27 -1.84 1.53", "S 1.27 -1.84 -1.52", "S -1.80 -1.01 1.63", "S -1.80 -1.02 -1.64", "S -1.17 -4.00 1.55", "S -1.17 -4.00 -1.55", "S -4.75 0.00 1.57", "S -4.75 0.00 -1.58", "Mo 2.44 -3.32 0.01", "S -4.30 3.07 1.59", "Mo -3.67 1.43 0.00", "Mo 1.99 -0.12 0.00", "S 3.73 -0.03 1.59", "S 3.73 -0.03 -1.58", "Mo -3.63 -1.40 0.00"], "top_of_the_path": ["Sb -0.79 0.00 0.95", "Mo -0.62 2.57 0.16", "S -1.18 4.36 1.60", "S -1.21 4.14 -1.52", "S -1.96 1.69 2.10", "S -1.82 1.21 -1.39", "S 1.30 1.94 1.68", "S 1.19 1.80 -1.33", "Mo 2.42 3.36 0.06", "Mo -0.62 -2.57 0.16", "S 1.30 -1.93 1.68", "S 1.19 -1.80 -1.33", "S -1.96 -1.69 2.10", "S -1.82 -1.21 -1.39", "S -1.18 -4.36 1.60", "S -1.21 -4.14 -1.52", "S -4.72 0.00 1.79", "S -4.65 0.00 -1.32", "Mo 2.42 -3.36 0.07", "S -4.34 3.23 1.69", "Mo -3.64 1.48 0.25", "Mo 2.03 0.00 0.19", "S 3.76 0.00 1.75", "S 3.68 0.00 -1.46", "Mo -3.64 -1.48 0.25"]}, "run_times": ["relaxation with r²SCAN+rVV10 in our DFT code (3 atoms): 6 s on 8 vCPUs (AMD EPYC).", "starting structures, relaxed by the learned potential PET-MAD-S 1.6 (120 atoms): 83 s on 4 vCPUs (AMD EPYC).", "relaxation with r²SCAN+rVV10 in our DFT code (120 atoms): 51 s on 16 vCPUs (AMD EPYC).", "r²SCAN+rVV10 relaxations in our DFT code, with searches for lower electronic states, 13 runs (120 to 121 atoms): 254 to 1,137 s each on 16 vCPUs (AMD EPYC, Intel Xeon, Intel Xeon 6975P-C).", "a search for resting places and paths, by the learned potential PET-MAD-S 1.6 (121 atoms): 2,308 s on 8 vCPUs (Intel Xeon).", "r²SCAN+rVV10 climbing elastic band in our DFT code, with a search for lower electronic states at its top, 4 runs (121 atoms): 1,544 to 6,844 s each on 16 vCPUs (AMD EPYC, Intel Xeon).", "single points in our DFT code, with searches for lower electronic states, by r²SCAN+rVV10, rev-vdW-DF2, RPBE, 6 runs (1 to 121 atoms): 48 to 4,338 s each on 16 vCPUs (AMD EPYC, AMD EPYC 9755, Intel Xeon 6975P-C, Intel Xeon Platinum 8375C).", "HSE06+rVV10 single point in our DFT code, started from r²SCAN+rVV10's, with searches for lower electronic states, 2 runs (121 atoms): 5,171 to 10,751 s each on 16 vCPUs (Intel Xeon 6975P-C).", "single points in our DFT code, with searches for lower electronic states, by r²SCAN+rVV10 (120 atoms): 5,821 s on 16 vCPUs (Intel Xeon).", "HSE06+rVV10 single point in our DFT code, started from r²SCAN+rVV10's, with searches for lower electronic states, 2 runs (1 to 120 atoms): 15 to 134 s each on one H200.", "r²SCAN+rVV10 relaxation of the solid metal in our DFT code (2 atoms): 16 s on 8 vCPUs (AMD EPYC)."]}